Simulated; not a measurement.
{"formula": "CaCdCl4", "space_group": "P2/m", "property": "refractive index and optical absorption", "method": {"name": "r²SCAN+rVV10 by independent particles, moved to HSE06's gap, without excitons, local fields, phonons or spin–orbit coupling", "program": "dft", "known_error": "In our tests on 54 crystals with direct gaps over 1.2 eV, it missed the refractive index measured below the gap by 3% on average, while Abbe numbers were about a quarter too high, and absorption near the edge was often only half the measured."}, "notes": ["Local fields would lower the index and the absorption most for light polarised perpendicular to its layers. In our tests on four layered semiconductors, that index less the one within the layers was 0.2 to 0.6 too high, so a large birefringence may be half the real one, and a small one many times too small or of the wrong sign.", "The onsets rest on HSE06's gap, which is too narrow in such halides, and leave out excitons, which lower a real edge and so take back part of that error. In our tests on five, that gap lay from 1.5 eV under the measured edge of absorption to 0.3 above it.", "The remaining notes are on the crystal's structure and ground state.", "The gap of a halide in r²SCAN+rVV10 is typically 25 to 35% too narrow, by our tests."], "caution": "The crystal's structure or ground state is in some doubt; see the notes after the results.", "structure": {"cell": {"a": 6.812, "b": 3.946, "c": 5.82, "beta": 89.8}, "sites": [["Ca", "1a", 0, 0, 0], ["Cd", "1e", 0.5, 0.5, 0], ["Cl", "2m", 0.3428, 0, 0.2439], ["Cl", "2n", 0.1753, 0.5, 0.7513]], "relaxed_in": "r²SCAN+rVV10", "starting_structure": "a calculated one from the Alexandria database"}, "values": {"refractive_index_at_long_wavelengths": 1.76, "electronic_permittivity": 3.09, "refractive_index_at_589_nm": 1.78, "refractive_index_at_589_nm_by_polarisation": {"along c": 1.75, "along a": 1.8, "along b": 1.8}, "birefringence_at_long_wavelengths": 0.045, "birefringence_at_589_nm": 0.048, "abbe_number": 40, "onset_of_direct_absorption_at_1_per_μm_eV": 5.36, "onset_above_band_gap_eV": 0.1, "onset_of_direct_absorption_at_10_per_μm_eV": 6.15, "direct_absorption_at_589_nm_per_μm": 0, "efficiency_of_an_ideal_solar_cell_0.5_μm_thick_by_direct_absorption_percent": 0.0}, "ground_state": {"method": "r²SCAN+rVV10", "program": "dft", "energy_above_hull_meV_per_atom": 29, "magnetic_order": "none"}, "notes_on_the_results": {"notes": ["Every transition is moved up by 0.83 eV, which makes the least direct gap 5.28 eV, as in HSE06. That is also its band gap, to within 0.02 eV.", "The transition across r²SCAN+rVV10's least direct gap, at Γ, is allowed: its Kane energy 2|p|²/m is 1.65 eV, as a mean over polarisations.", "Some polarisation reaches 1 per μm at 5.28 eV, and at 5.70 eV all of them do, a spread of 0.41 eV. The first polarisation lies nearly perpendicular to the ab plane and the last along b, 90° apart.", "Up to 12 eV, the mean ε₂, smoothed by 0.1 eV, has peaks of 4.2 at 8.5 eV, 4.5 at 9.0 eV and 5.8 at 9.9 eV.", "The remaining notes are on the crystal's structure and ground state.", "The crystal's relaxation moved far from the starting structure."]}, "run_times": {"this_property": ["HSE06 single point with band energies (6 atoms, 48 k-points, bands at 6 k-points): 12 s on 16 vCPUs (Intel Xeon).", "r²SCAN+rVV10 single point with independent-particle optics (6 atoms, 96 k-points, 63 bands, k·p interpolation between the k-points): 29 s on 4 vCPUs (Intel Xeon).", "r²SCAN+rVV10 single point with independent-particle optics (6 atoms, 96 k-points, 1 k-point for the optics, 20 empty bands): 13 s on 4 vCPUs (Intel Xeon).", "Together these used 6.0 vCPU-minutes."]}}